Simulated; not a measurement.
{"property": "core-level binding energies and their shifts (XPS)", "surface": "amorphous SiO₂ with 4.1 OH per nm²", "species": "What this step leaves on the surface.", "step": "Later ligand exchange, on amorphous SiO₂ with 4.1 OH per nm²: first AlCl₃ monomer binds at O–H and loses Cl as HCl; then the grafted group loses Cl as HCl to another O–H; and in this step the grafted group loses Cl as HCl to another O–H", "equation": "O–H* + (O)₂AlCl* → (O)₃Al* + HCl", "notation": "A star marks what is bound to the surface. The atoms before a grafted atom count the surface's hydrogens that its ligands have taken, and it may be bonded to more.", "molecules": ["AlCl₃, aluminium trichloride", "HCl, hydrogen chloride"], "structure_from": "r²SCAN+rVV10 in our DFT code relaxed it, after a search with a learned potential. In that functional the step's energy is +1.41 eV, where a negative one is downhill. That doesn't show that the step occurs, and the product may have lower forms.", "series": ["Core levels after a step on several surfaces: first AlCl₃ monomer binds at X–H and loses Cl as HCl; then the grafted group loses Cl as HCl to another X–H; and in this step the grafted group loses Cl as HCl to another X–H, changing the surface", "Core levels after a step on amorphous SiO₂ with 4.1 OH per nm²: first MCl₃ binds at O–H and loses Cl as HCl; then the grafted group loses Cl as HCl to another O–H; and in this step the grafted group loses Cl as HCl to another O–H, changing the central atom M", "Core levels after a step on amorphous SiO₂ with 4.1 OH per nm²: first AlL₃ binds at O–H and loses L as HL; then the grafted group loses L as HL to another O–H; and in this step the grafted group loses L as HL to another O–H, changing the ligand L", "Core levels after a step on amorphous SiO₂ with 4.1 OH per nm²: AlCl₃ monomer loses one Cl after another, the first as it arrives from the gas, changing the number of ligands already lost"], "slab": "The slab was cut from a glass that the learned potential PET-MAD-S 1.6 quenched from the melt, and that r²SCAN+rVV10 relaxed to zero stress. Its lower part is held, and the cut bonds there are capped with H or OH. That potential chose which silanols to condense, and annealed the top, and r²SCAN+rVV10 then chose among several forms. Here its cell has 60 O, 29 Si, 9 H and Al in all, on 1.45 nm², which makes 0.69 of the added species per nm². This is one patch of 1.5 nm² of one glass, whose sites differ from each other and from other patches'. It has strained small rings, and hollows about 5 Å deep. The clean face is metastable, as a rearranged form of a slab of 101 atoms lies about 1.6 eV lower in r²SCAN+rVV10.", "definition": "A binding energy is the energy that takes one electron out of that atom's core shell, with the other electrons relaxed and the nuclei held, as in the main line of an X-ray photoelectron spectrum (XPS). It counts from the clean face's vacuum level, with the substrate's own lines held where they are on the clean face, as spectra are aligned in practice. A measured spectrum counts from the sample's Fermi level, and so lies several eV lower, so it's the distances between the lines here, the substrate's included, that compare with one. A shift is this line less the other, so that a positive one is a higher binding energy. Its initial-state part is the change in the depth of the shell's Kohn–Sham level without a hole, and its final-state part is the rest, which is negative where the hole is better screened. Satellites, multiplets and vibrations are left out.", "method": "Plane-wave PAW DFT in VASP 6.6.1, in r²SCAN, HSE06 and PBEsol, all on that one structure, with a cutoff of 450 eV, real-space projectors, Gaussian smearing of 0.05 eV, the Γ point, and the Coulomb kernel cut off across the vacuum. The PAW files are O, Si_GW, H and Al_GW. Each energy is the difference of two self-consistent total energies, with and without the hole (ΔSCF). The hole is spherical and has no spin, and the rest of the core is frozen. The runs have no spin. The electron leaves the slab. Our own classical correction turns the thin slab, with a hole in every cell, into a thick solid with one hole. It treats the hole as a charge in a layered dielectric (after Komsa and Pasquarello, Phys. Rev. Lett. 110, 095505, 2013), whose permittivity is the slab's own answer to a field in r²SCAN. With a hole the bands' fillings are held, with few or no empty bands, so VASP's warnings of too few bands and of their order are expected. The energy is minimised until a step gains under 3 meV, or for at most 16 steps (twice, if those still gain over 30), in PBEsol from the ground state's orbitals, and then in each other functional from the last one's. That aims at the state which grows out of the ground state, though where the hole pulls an empty level down, electrons can drift into it. Charges are Bader's, from critic2, and count the hole's own. They're only a rough guide to a shift, since a hole makes its atom's basin swell, and the border between two atoms of one element moves easily. So a species' gain of Bader electrons overstates what the hole draws from the slab, most of all where its atom is bonded to the surface. A bond here is a distance within about 0.4 Å of the sum of two covalent radii. For H that is 0.3 Å, so a line's fragment may be named without an H that bridges to the surface.", "scale": "The calculation gives only differences, so each functional is made to match one measured line of each element, which no shift depends on: Al 2p3/2 at 72.7 eV from the Fermi level in aluminium (as given by Preobrajenski et al., 2021), with HSE06 made to match r²SCAN on AlCl3 gas instead; O 1s at 539.9 eV in H2O gas (as given by Ozaki et al., 2016); Si 2p3/2 at 107.1 eV in SiH4 gas (our estimate from the 107.3 eV that Ozaki et al., 2016 give for Si 2p, which we take for the doublet's centre). ", "known_errors": "Our lab check was on OH, water and small molecules on oxides, half of them on TiO₂. r²SCAN missed 14 measured shifts between two lines of one element in one sample by 0.30 eV on average, or 11% of their mean size (HSE06 by 0.31 eV and PBEsol by 0.29 eV), and by 1.1 at most, and had the right sign in 14 of the 14 of 0.2 eV or more. It missed 4 distances between lines of unlike elements by 0.34 eV on average, or 0.16% (HSE06 by 0.26 eV and PBEsol by 0.53 eV), and by 0.5 at most. That met our own marks. It had no case like this one, with such a species on this sort of substrate, so these values' errors may be larger. The scale of Al is set in a metallic crystal, and carries over to other materials less well. On such scales r²SCAN's binding energies of gases were off from measurements by -0.1 to +0.1 eV for Sn, -1.2 to -0.3 eV for Ti, -1.1 to -0.3 eV for Cr, +0.3 to +0.4 eV for Fe and +0.2 to +0.9 eV for Co (at most 0.3%), and no other element was tested. A distance between such a line and another element's has that error too, and shifts between like compounds should be surer. On the molecules by which we chose the PAW files, r²SCAN's shifts differed on average from those of all-electron PySCF, whose whole core relaxes, by 0.15 eV for Al (6%; 6 molecules; 0.09 eV in the final-state part alone), 0.03 eV for O (2%; 8 molecules; 0.05 eV in the final-state part alone) and 0.18 eV for Si (7%; 6 molecules; 0.11 eV in the final-state part alone). In tests on a few insulators and semiconductors, a line moved by 0.03 eV on average and 0.16 at most with the holes twice as far apart, at the same coverage (21 holes, in PBEsol); by 0.03 eV on average and 0.10 at most with a thicker slab (9 holes, in PBEsol); by 0.01 eV on average and 0.08 at most with a finer k-mesh (15 holes, in PBEsol); by 0.03 eV on average and 0.13 at most with a cutoff of 600 eV and exact projectors (9 holes, in r²SCAN). Between our thin slabs of one compound, the distance of the substrate's own lines from each other varies by up to about 0.4 eV (0.7 in SrTiO₃). No shift of a surface species from a free molecule was checked against measurements, and such a one also has the error of the face's vacuum level. The lines are for this coverage, and include the field of the species in the other cells. In three PBEsol tests outside metals, a quarter of the coverage moved a line by 0.14 to 0.37 eV, or 14 to 27% of the species' change to the vacuum level. A line also depends on its structure: bonds 0.02 Å shorter moved one molecule's Hf 4f by 0.22 eV.", "substrate": {"about": "Its own lines are of a hole on one atom near the clean slab's middle, which is only 5 Å under its outermost atoms, moved by their initial-state shifts to the mean of that element's atoms there.", "binding_energy_eV": {"Si 2p3/2": {"r²SCAN": 108.86, "HSE06": 108.91, "PBEsol": 108.59}, "O 1s": {"r²SCAN": 538.2, "HSE06": 538.17, "PBEsol": 538.16}}, "standard_deviation_of_those_atoms'_levels_in_r²SCAN_eV": {"Si": 0.18, "O": 0.16}, "electronic_permittivity_in_the_slab's_middle_in_r²SCAN": 2.3, "change_of_the_vacuum_level_from_the_clean_face's_in_r²SCAN_eV": 0.38}, "lines": [{"line": "Al 2p3/2", "atom": "Al1", "which_is": "Al, bonded to 4 O of the surface", "atoms_like_it_with_itself": 1, "bond_lengths_ang": {"surface O": [1.72, 1.73, 1.75, 2.11]}, "height_over_the_clean_face's_outermost_heavy_atom_ang": -1.1, "binding_energy_eV": {"r²SCAN": 81.18, "HSE06": 81.19, "PBEsol": 80.95}, "shifts": [{"from": "free AlCl3's Al bonded to 3 Cl", "eV": {"r²SCAN": -1.45, "HSE06": -1.45, "PBEsol": -1.46}, "initial-state_part_in_r²SCAN_eV": -1.08, "final-state_part_in_r²SCAN_eV": -0.37}], "in_r²SCAN": {"bader_charge_without_and_with_the_hole_e": [2.48, 2.92], "species'_gain_of_bader_electrons_with_the_hole": 0.56, "correction_for_the_hole's_images_already_included_eV": 2.2}}, {"line": "O 1s", "atom": "O2", "which_is": "surface O bonded to 2 Si, and to Al of the species", "atoms_like_it_with_itself": 1, "bond_lengths_ang": {"Si": [1.64, 1.69], "species Al": [2.11]}, "height_over_the_clean_face's_outermost_heavy_atom_ang": -2.8, "binding_energy_eV": {"r²SCAN": 538.82, "HSE06": 538.81, "PBEsol": 538.77}, "shifts": [{"from": "the substrate's own line", "eV": {"r²SCAN": 0.61, "HSE06": 0.64, "PBEsol": 0.6}, "initial-state_part_in_r²SCAN_eV": 0.79, "final-state_part_in_r²SCAN_eV": -0.18}], "in_r²SCAN": {"bader_charge_without_and_with_the_hole_e": [-1.66, -0.95], "correction_for_the_hole's_images_already_included_eV": 2.09}}, {"line": "O 1s", "atom": "O3", "which_is": "surface O bonded to Si, and to Al of the species", "atoms_like_it_with_itself": 3, "bond_lengths_ang": {"Si": [1.62], "species Al": [1.75]}, "height_over_the_clean_face's_outermost_heavy_atom_ang": -0.4, "binding_energy_eV": {"r²SCAN": 537.43, "HSE06": 537.45, "PBEsol": 537.47}, "shifts": [{"from": "the substrate's own line", "eV": {"r²SCAN": -0.77, "HSE06": -0.72, "PBEsol": -0.69}, "initial-state_part_in_r²SCAN_eV": -0.82, "final-state_part_in_r²SCAN_eV": 0.05}], "in_r²SCAN": {"bader_charge_without_and_with_the_hole_e": [-1.59, -0.86], "range_of_the_like_atoms'_initial-state_shifts_from_this_one_eV": [-0.09, 0.14], "correction_for_the_hole's_images_already_included_eV": 2.24}}], "agreement_of_the_functionals": {"shifts_whose_sign_they_agree_on": 3, "shifts_whose_sign_they_disagree_on": 0, "their_mean_span": "0.04 eV, or 4% of the shifts' mean size"}, "clean_face's_top_atoms'_binding_energies_in_r²SCAN_eV": ["O bonded to H and Si, 0.0 Å deep: 537.80", "O bonded to H and Si, 0.4 Å deep: 538.92", "O bonded to 2 Si, 2.8 Å deep: 538.15"], "structure": {"about": "In Å, with z along the outward normal. The atoms with lines are numbered, and the rest of the species and the slab's nearest atoms follow.", "cell_ang": [[12.048, 0.0, 0.0], [-0.184, 12.041, 0.0], [0.0, 0.0, 21.0]], "atoms": ["Al1 0.00 0.00 0.00", "O2 -0.09 -1.30 -1.66", "O3 0.14 -1.61 0.68", "Si -0.56 -2.45 -0.51", "Si -0.34 -0.92 -3.24", "O 0.99 1.39 0.28", "O -1.54 0.66 -0.43", "O 0.96 -0.05 -3.58", "O -2.16 -2.35 -0.35", "O -1.77 -0.16 -3.37", "O -0.39 -2.26 -4.15", "O -0.13 -3.94 -0.99", "Si 0.60 2.85 -0.30", "Si -2.16 2.14 -0.54", "O 1.79 -3.63 -2.68", "O -2.79 -2.50 -3.05", "O -0.97 3.19 -0.14", "Si -3.18 -0.94 -3.09", "Si 2.59 -0.07 -3.44", "O 0.92 2.77 -1.93", "O 3.20 -1.48 -2.88", "Si 0.80 -4.75 -2.11"]}, "run_times": ["the ground state of a slab in VASP, in PBEsol and then r²SCAN and then HSE06, with its answer to a field (99 atoms): 935 s on 16 vCPUs (AMD EPYC).", "a core hole of a slab in VASP, in PBEsol and then r²SCAN and then HSE06, 3 runs (99 atoms): 476 to 652 s each on 16 vCPUs (AMD EPYC)."]}